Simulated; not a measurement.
{"material": "amorphous SiO₂/largely crystalline HfO₂ with an oxide layer of B, at 3.6×10¹⁴ cations/cm²", "family": "thinner and thicker dipole layers between amorphous silica and largely crystalline hafnia", "design": {"dopant": "B", "codopant": null, "share": 50, "cations": 4}, "added_cations_1e14_per_cm2": {"B": 3.63}, "method": "Learned potentials made this structure. NEP89 quenched the two films, and PET-MAD relaxed them, and then, with every mass set to 25 u, melted the middle of the stack at 5000 K, held it at 3200 K for 4.5 ps, cooled it to 1400 K in 9 ps and then to 100 K, and relaxed it. r²SCAN at 500 eV (PAW, Γ point, dipole correction) then relaxed it for up to 12 steps, towards 0.12 eV/Å. Atoms tagged 0 stayed where the potentials put them, and those tagged 2 moved as one body. The undoped stacks' and crystalline oxides' values were calculated beforehand in the DFT code, with the same PAW files. A threshold shift is the vacuum step of a blank, which is the same stack with a layer of HfO₂, less this stack's. The blank's layer has as many cations as this one. What HSE06 adds to the blank is taken from a blank with eight. No cell was tested for whether bonds still join the silica to the hafnia.", "check_against_measurements": "At this dose the method failed its check. With La, Al and Y, mean shifts from the blank were 0.165 V off, where predicting no shift gives 0.166, though the three came out in the measured order. From the stack with no layer, which wasn't the check's zero, they were 0.05 V off. The measured values were interpolated or scaled from other doses, and the other elements and quantities are unchecked at this one. No measured shift was compared for B.", "limits": "There is no silicon channel, gate metal or fixed charge, and the layer was put at the interface by hand. The potentials have no explicit long-range electrostatics. PET-MAD's energies favour large dipoles more than r²SCAN's do, so it probably exaggerates differences between layers. The slab's free faces can set its gap. The melt's height is fixed by an assumed volume for each oxide, which the added thickness mostly repeats.", "note": "This is one small glass. Its step scatters from glass to glass by 0.6 to 1.2 V, depending on the layer, so only the mean of many is a prediction. A state's shares are as the DFT code divides it among the atoms, and another division would give other shares.", "zero_of_the_shifts": "The blank only adds HfO₂ to HfO₂, which should shift nothing, yet its vacuum step lies 0.21 ± 0.05 V from that of the stack with no layer, for an unknown cause. So the zero of these shifts is unsure by about that much, and those from the blank were mostly more negative than the measured ones. This layer's mean shift is negative from the blank and positive from the stack with no layer, so the calculation doesn't show which way it moves a threshold.", "threshold_shift_of_all_cells_V": {"mean": -0.098, "standard_error": 0.08, "cells": 127, "mean_from_the_stack_with_no_layer": 0.111}, "r2SCAN": {"vacuum_step_hafnia_less_silica_eV": -2.328, "slab_gap_eV": 3.972, "highest_filled_state_shares": {"O": 0.94, "Si": 0.01, "Hf": 0.02, "B": 0.02}, "lowest_empty_state_shares": {"O": 0.39, "Si": 0.0, "Hf": 0.61, "B": 0.0}, "threshold_shift_V": 0.986, "largest_force_left_eV_per_angstrom": 0.112, "dopants": {"B": {"effective_coordination_number": 2.94, "oxygen_bond_angstrom": 1.376, "share_of_its_oxygens_on_Si": 0.42, "share_of_its_oxygens_on_Hf": 0.67}}, "Si_O_Si_bridges": 44, "oxygens_on_one_Si": 8, "O_O_bonds": 0}, "structure_from_the_learned_potentials": {"cell_angstrom": [10.5, 10.5, 28.0], "elements": "O O O O O Si Si O Si Si Si O Si Si O O O Si O Si Si O O Si Si Si O O O O O Si O O O O O O O O Si O O O Si O O O O O O O O Si O O O Si Si O Si Si Si O Si O Si O O O O O Hf O O O Hf O Hf O O O O O O O Hf O O O Hf Hf O O O O Hf O O O O O O Hf Hf O Hf O Hf O O Hf O O Hf Hf O O Hf O Hf O Hf O Hf O Hf O O Hf O Hf O O Hf O O O O O O O Hf Hf O O B O B O B B O O", "tags": "1010110000001111001011010011000100110011101000010101110010110100101101102112222212121122122122212121111111122221112221122112111222121212212112111111111111", "positions_angstrom": [[9.74, 7.62, 10.854], [6.463, 9.793, 5.468], [8.319, 5.997, 12.424], [7.145, 3.904, 5.849], [0.321, 6.237, 15.055], [9.317, 0.849, 9.23], [5.062, 9.721, 6.306], [4.737, 3.018, 6.392], [2.286, 0.317, 6.386], [1.471, 7.931, 7.655], [6.609, 5.971, 8.741], [3.157, 4.156, 8.122], [2.066, 5.387, 12.226], [9.656, 6.118, 11.495], [1.217, 8.112, 9.222], [1.4, 4.38, 16.796], [5.326, 6.929, 8.367], [5.747, 4.28, 6.584], [1.422, 9.225, 11.452], [3.699, 2.698, 7.582], [0.304, 8.757, 10.383], [6.03, 4.539, 12.39], [3.79, 0.089, 5.75], [3.856, 6.869, 14.215], [8.681, 3.822, 6.417], [6.807, 9.943, 8.736], [9.937, 10.068, 9.992], [3.276, 6.307, 12.798], [4.597, 8.189, 6.197], [6.177, 4.528, 8.135], [0.676, 4.201, 8.761], [3.889, 2.018, 10.343], [8.748, 3.639, 8.037], [8.982, 10.395, 5.529], [0.555, 5.988, 12.29], [6.896, 5.76, 10.263], [1.889, 9.407, 7.098], [8.011, 6.479, 8.021], [9.697, 2.254, 9.963], [7.679, 0.734, 9.214], [2.153, 4.165, 9.426], [4.516, 2.015, 8.801], [5.256, 2.975, 13.964], [9.978, 0.842, 7.745], [9.97, 1.032, 6.13], [5.452, 10.163, 7.845], [8.366, 7.775, 5.706], [2.458, 2.786, 10.216], [2.732, 6.909, 7.403], [2.724, 0.107, 13.045], [0.962, 0.732, 5.522], [4.023, 8.723, 11.342], [3.428, 0.498, 10.597], [2.896, 9.865, 11.614], [9.45, 2.54, 5.77], [2.49, 1.681, 7.259], [6.004, 7.232, 12.079], [7.912, 9.303, 6.047], [5.642, 8.686, 11.455], [6.411, 9.076, 10.069], [9.066, 6.73, 6.761], [6.793, 5.839, 11.862], [4.341, 6.862, 7.057], [4.889, 5.607, 6.152], [5.365, 9.599, 14.086], [9.337, 5.275, 6.079], [9.728, 3.754, 9.324], [6.079, 9.735, 12.636], [0.046, 7.358, 7.091], [2.366, 5.253, 10.614], [9.456, 4.888, 10.439], [7.828, 9.237, 7.681], [9.59, 9.379, 20.992], [8.956, 4.296, 16.59], [4.552, 7.753, 17.09], [0.203, 0.629, 20.712], [6.922, 7.628, 22.083], [5.771, 2.379, 22.522], [4.331, 2.377, 21.002], [2.962, 9.37, 22.464], [9.494, 9.286, 18.887], [0.518, 5.879, 22.528], [2.565, 6.819, 15.198], [5.771, 5.882, 22.522], [7.657, 2.728, 15.301], [8.864, 2.44, 18.784], [6.923, 4.129, 22.088], [2.961, 5.873, 22.476], [4.224, 0.788, 16.886], [0.204, 4.127, 20.715], [9.588, 2.379, 20.995], [2.993, 7.793, 18.363], [2.925, 0.627, 20.517], [5.451, 4.127, 20.706], [2.962, 2.369, 22.481], [0.918, 8.553, 15.236], [9.589, 5.879, 20.991], [4.138, 2.419, 18.958], [0.519, 2.376, 22.532], [10.057, 3.047, 14.914], [6.696, 1.023, 17.155], [3.979, 3.858, 16.58], [9.231, 7.583, 16.841], [5.679, 2.438, 15.887], [10.438, 5.784, 16.923], [5.013, 6.032, 14.984], [0.129, 9.123, 16.971], [5.452, 7.625, 20.696], [4.334, 5.875, 21.001], [2.928, 7.615, 20.516], [8.21, 2.382, 22.46], [8.082, 7.626, 18.444], [1.861, 9.566, 17.917], [3.803, 5.775, 18.633], [1.671, 7.624, 22.101], [1.669, 4.124, 22.108], [8.179, 4.129, 20.503], [1.222, 7.074, 17.79], [5.114, 5.643, 16.93], [8.178, 0.633, 20.503], [6.919, 0.629, 22.085], [9.306, 5.767, 18.813], [2.936, 0.753, 18.403], [8.21, 9.379, 22.453], [2.827, 3.809, 18.276], [1.655, 2.204, 18.216], [8.332, 0.555, 18.212], [2.926, 4.116, 20.524], [0.52, 9.376, 22.529], [4.336, 9.375, 20.994], [6.771, 6.143, 18.095], [1.671, 0.625, 22.103], [4.57, 0.516, 14.421], [0.207, 7.629, 20.707], [7.928, 4.203, 18.363], [5.771, 9.379, 22.515], [8.211, 5.883, 22.455], [4.186, 9.47, 18.923], [8.181, 7.627, 20.5], [2.01, 4.101, 13.224], [6.303, 3.876, 17.247], [5.449, 0.629, 20.7], [1.491, 3.372, 14.962], [5.481, 9.726, 17.148], [9.608, 0.266, 16.759], [2.494, 1.687, 14.799], [8.85, 3.279, 15.53], [4.267, 8.416, 14.033], [1.254, 7.247, 15.084], [6.998, 9.29, 18.362], [5.343, 3.365, 12.668], [3.241, 0.797, 14.087], [6.291, 9.369, 15.366], [4.775, 2.652, 11.571]]}, "structure_after_r2SCAN": {"cell_angstrom": [10.5, 10.5, 28.0], "elements": "O O O O O Si Si O Si Si Si O Si Si O O O Si O Si Si O O Si Si Si O O O O O Si O O O O O O O O Si O O O Si O O O O O O O O Si O O O Si Si O Si Si Si O Si O Si O O O O O Hf O O O Hf O Hf O O O O O O O Hf O O O Hf Hf O O O O Hf O O O O O O Hf Hf O Hf O Hf O O Hf O O Hf Hf O O Hf O Hf O Hf O Hf O Hf O O Hf O Hf O O Hf O O O O O O O Hf Hf O O B O B O B B O O", "tags": "1010110000001111001011010011000100110011101000010101110010110100101101102112222212121122122122212121111111122221112221122112111222121212212112111111111111", "positions_angstrom": [[9.674, 7.632, 10.807], [6.463, 9.793, 5.468], [8.292, 6.005, 12.411], [7.145, 3.904, 5.849], [0.246, 6.17, 14.889], [9.312, 0.855, 9.226], [5.062, 9.721, 6.306], [4.737, 3.018, 6.392], [2.286, 0.317, 6.386], [1.471, 7.931, 7.655], [6.609, 5.971, 8.741], [3.157, 4.156, 8.122], [2.031, 5.428, 12.139], [9.611, 6.135, 11.452], [1.206, 8.111, 9.221], [1.248, 4.365, 16.671], [5.326, 6.929, 8.367], [5.747, 4.28, 6.584], [1.388, 9.196, 11.449], [3.699, 2.698, 7.582], [0.271, 8.752, 10.365], [5.987, 4.546, 12.322], [3.79, 0.089, 5.75], [3.774, 6.916, 14.121], [8.681, 3.822, 6.417], [6.807, 9.943, 8.736], [9.935, 10.077, 9.983], [3.225, 6.364, 12.701], [4.597, 8.189, 6.197], [6.177, 4.528, 8.135], [0.676, 4.201, 8.761], [3.855, 2.007, 10.316], [8.748, 3.639, 8.037], [8.982, 10.395, 5.529], [0.53, 6.034, 12.213], [6.904, 5.802, 10.26], [1.889, 9.407, 7.098], [8.011, 6.479, 8.021], [9.698, 2.256, 9.965], [7.673, 0.737, 9.215], [2.15, 4.167, 9.403], [4.516, 2.015, 8.801], [5.15, 3.037, 13.896], [9.978, 0.842, 7.745], [9.97, 1.032, 6.13], [5.452, 10.163, 7.845], [8.366, 7.775, 5.706], [2.438, 2.796, 10.21], [2.732, 6.909, 7.403], [2.728, 0.102, 12.983], [0.962, 0.732, 5.522], [3.998, 8.721, 11.266], [3.364, 0.494, 10.539], [2.86, 9.849, 11.553], [9.45, 2.54, 5.77], [2.49, 1.681, 7.259], [5.964, 7.238, 12.076], [7.912, 9.303, 6.047], [5.614, 8.677, 11.405], [6.415, 9.056, 10.048], [9.066, 6.73, 6.761], [6.767, 5.853, 11.849], [4.341, 6.862, 7.057], [4.889, 5.607, 6.152], [5.321, 9.608, 14.012], [9.337, 5.275, 6.079], [9.726, 3.75, 9.318], [6.032, 9.748, 12.572], [0.046, 7.358, 7.091], [2.371, 5.284, 10.55], [9.425, 4.887, 10.422], [7.828, 9.237, 7.681], [9.388, 9.32, 20.821], [8.813, 4.241, 16.431], [4.388, 7.698, 16.959], [0.0, 0.57, 20.542], [6.719, 7.57, 21.912], [5.568, 2.32, 22.352], [4.128, 2.318, 20.832], [2.76, 9.311, 22.294], [9.332, 9.217, 18.71], [0.316, 5.82, 22.357], [2.466, 6.856, 15.084], [5.568, 5.823, 22.352], [7.575, 2.617, 15.178], [8.702, 2.378, 18.626], [6.72, 4.07, 21.917], [2.758, 5.815, 22.305], [4.045, 0.703, 16.758], [0.001, 4.068, 20.545], [9.385, 2.32, 20.824], [2.8, 7.741, 18.193], [2.723, 0.568, 20.346], [5.248, 4.068, 20.536], [2.759, 2.31, 22.31], [0.74, 8.508, 15.05], [9.386, 5.82, 20.82], [3.954, 2.359, 18.793], [0.316, 2.317, 22.361], [9.98, 3.03, 14.778], [6.528, 0.965, 17.036], [3.823, 3.824, 16.423], [9.048, 7.52, 16.646], [5.563, 2.376, 15.74], [10.265, 5.744, 16.734], [4.92, 6.046, 14.864], [-0.06, 9.063, 16.779], [5.25, 7.566, 20.526], [4.131, 5.816, 20.831], [2.726, 7.556, 20.346], [8.007, 2.324, 22.289], [7.921, 7.566, 18.268], [1.682, 9.505, 17.717], [3.624, 5.721, 18.48], [1.468, 7.565, 21.931], [1.466, 4.065, 21.937], [7.976, 4.07, 20.332], [1.021, 7.04, 17.63], [4.959, 5.599, 16.788], [7.976, 0.574, 20.332], [6.717, 0.571, 21.915], [9.138, 5.719, 18.649], [2.734, 0.69, 18.234], [8.007, 9.321, 22.282], [2.665, 3.76, 18.113], [1.484, 2.154, 18.01], [8.171, 0.496, 18.051], [2.723, 4.058, 20.353], [0.317, 9.318, 22.359], [4.133, 9.316, 20.823], [6.617, 6.085, 17.93], [1.468, 0.566, 21.933], [4.574, 0.564, 14.338], [0.004, 7.571, 20.537], [7.777, 4.142, 18.184], [5.568, 9.32, 22.345], [8.008, 5.824, 22.284], [3.989, 9.413, 18.766], [7.978, 7.568, 20.33], [1.969, 4.136, 13.128], [6.154, 3.822, 17.089], [5.246, 0.57, 20.53], [1.415, 3.384, 14.835], [5.315, 9.667, 17.036], [9.445, 0.223, 16.6], [2.478, 1.734, 14.678], [8.753, 3.213, 15.379], [4.175, 8.47, 13.972], [1.137, 7.22, 14.922], [6.831, 9.229, 18.242], [5.288, 3.386, 12.594], [3.233, 0.832, 13.993], [6.222, 9.32, 15.294], [4.751, 2.633, 11.531]]}, "run_times": ["melt and quench of 2 cells with the learned potential PET-MAD, 64 runs (154 atoms): 2,157 to 5,452 s each on 4 vCPUs (AMD EPYC, Intel Xeon).", "r²SCAN relaxation, 128 runs (154 atoms): 102 to 802 s each on 16 vCPUs (AMD EPYC, Intel Xeon).", "HSE06 single point, 4 runs (154 atoms): 323 to 417 s each on 16 vCPUs (AMD EPYC)."]}